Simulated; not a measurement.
{"series": "The resistance of the Σ3 (33-1)/(1 1 13)[1-10] asymmetric tilt boundary in cubic conductors", "what_changes": "the conductor, and with it any crystal structure and the boundary's lowest form, such as which element lies on its plane", "about": "These values are gathered from the members' own records, and the series may have further members that aren't given here. A pair of members is compared in the methods that have both. The methods disagree on it if two put it in opposite orders, each by more than any stated margin, and it's otherwise too close to tell if one is within that margin. Signs are counted likewise. A percentage is null where the mean size is within the margin. Agreement between methods doesn't show that they're right.", "quantities": [{"quantity": "the specific resistance at 300 K, in fΩ m²", "methods_and_checks": [{"for": ["Cu (fcc)", "Al (fcc)", "Rh (fcc)"], "about": "Landauer transmission from plane-wave DFT, in r²SCAN, PBEsol and LAK (the meta-GGA of Lebeda, Aschebrock and Kümmel), across one flat, ordered boundary that r²SCAN relaxed from potentials' proposals. The resistance leaves out the perfect crystals' ballistic one. This method missed its lab check. As a share of what measured polycrystals show for each boundary crossed, which is itself uncertain by up to twofold, the median resistance of clean coincidence boundaries was about 90% in Al, 20% in Cu and 20% in Ni. Against less certain measurements it was about 50% in Au and 80% in Mo. Aluminium's coherent twin resisted 9 times as much as in its one measurement, in each of two programs. Earlier studies by this method missed too, as real boundaries in bulk metals resisted more than the calculated ones."}, {"for": ["Ir (fcc)"], "about": "Landauer transmission from plane-wave DFT, in r²SCAN, PBEsol, LAK (the meta-GGA of Lebeda, Aschebrock and Kümmel) and PBEsol+SOC (with spin–orbit coupling), across one flat, ordered boundary that r²SCAN relaxed from potentials' proposals. The resistance leaves out the perfect crystals' ballistic one. This method missed its lab check. As a share of what measured polycrystals show for each boundary crossed, which is itself uncertain by up to twofold, the median resistance of clean coincidence boundaries was about 90% in Al, 20% in Cu and 20% in Ni. Against less certain measurements it was about 50% in Au and 80% in Mo. Aluminium's coherent twin resisted 9 times as much as in its one measurement, in each of two programs. Earlier studies by this method missed too, as real boundaries in bulk metals resisted more than the calculated ones."}], "members": [{"member": "Cu (fcc)", "r²SCAN": 0.114, "PBEsol": 0.114, "LAK": 0.118}, {"member": "Al (fcc)", "note": "Few or none of the search's random starts led straight to this form, so a lower one may well exist.", "r²SCAN": 0.237, "PBEsol": 0.217, "LAK": 0.243}, {"member": "Ir (fcc)", "note": "In the transmission's longer slab r²SCAN leaves a force of 0.13 eV/Å on a relaxed atom.", "r²SCAN": 0.401, "PBEsol": 0.396, "LAK": 0.417, "PBEsol+SOC": 0.433}, {"member": "Rh (fcc)", "r²SCAN": 0.299, "PBEsol": 0.308, "LAK": 0.287}], "agreement": {"margin": 0.02, "all methods": {"on_each_member's_sign": {"agree": 4, "disagree": 0}, "on_each_pair's_order": {"agree": 6, "disagree": 0}}, "PBEsol against r²SCAN": {"on_each_member's_sign": {"agree": 4, "disagree": 0}, "on_each_pair's_order": {"agree": 6, "disagree": 0}, "mean_difference": -0.004, "mean_absolute_difference_as_percent_of_the_mean_size": 3.2, "mean_absolute_difference_in_changes_between_members_as_percent_of_their_mean_size": 10.0}, "LAK against r²SCAN": {"on_each_member's_sign": {"agree": 4, "disagree": 0}, "on_each_pair's_order": {"agree": 6, "disagree": 0}, "mean_difference": 0.0035, "mean_absolute_difference_as_percent_of_the_mean_size": 3.6, "mean_absolute_difference_in_changes_between_members_as_percent_of_their_mean_size": 9.3}}}]}